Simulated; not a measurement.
{"material": "amorphous SiO₂/largely crystalline HfO₂ with an oxide layer of 75% Zr and 25% B", "family": "dipole layers between amorphous silica and largely crystalline hafnia", "design": {"dopant": "B", "codopant": "Zr", "share": 75}, "added_cations_1e14_per_cm2": {"B": 1.81, "Zr": 5.44}, "method": "Learned potentials made this structure. NEP89 quenched the two films, and PET-MAD relaxed them, and then, with every mass set to 25 u, melted the middle of the stack at 5000 K, held it at 3200 K for 4.5 ps, cooled it to 1400 K in 9 ps and then to 100 K, and relaxed it. r²SCAN at 500 eV (PAW, Γ point, dipole correction) then relaxed it for up to 12 steps, towards 0.12 eV/Å. Atoms tagged 0 stayed where the potentials put them, and those tagged 2 moved as one body. The undoped stacks' and crystalline oxides' values were calculated beforehand in the DFT code, with the same PAW files. A threshold shift is the vacuum step of a blank, which is the same stack with a layer of HfO₂, less this stack's.", "check_against_measurements": "This method missed its check: for six elements, differences between mean shifts were 0.32 V off, where 0.25 was allowed and predicting no change gives 0.44. That supports a large change's direction, and not its size. The other quantities are unchecked. No measured shift was compared for B. No measured shift was compared for Zr.", "limits": "There is no silicon channel, gate metal or fixed charge, and the layer was put at the interface by hand. The potentials have no explicit long-range electrostatics. PET-MAD's energies favour large dipoles more than r²SCAN's do, so it probably exaggerates differences between layers. The slab's free faces can set its gap. The melt's height is fixed by an assumed volume for each oxide, which the added thickness mostly repeats.", "note": "This is one small glass. Its step scatters from glass to glass by 0.6 to 1.2 V, depending on the layer, so only the mean of many is a prediction. A state's shares are as the DFT code divides it among the atoms, and another division would give other shares.", "zero_of_the_shifts": "The blank only adds HfO₂ to HfO₂, which should shift nothing, yet its vacuum step lies 0.26 ± 0.05 V from that of the stack with no layer, for an unknown cause. So the zero of these shifts is unsure by about that much, and those from the blank were mostly more negative than the measured ones. This layer's mean shift is negative from the blank and positive from the stack with no layer, so the calculation doesn't show which way it moves a threshold.", "threshold_shift_of_all_cells_V": {"mean": -0.106, "standard_error": 0.074, "cells": 128, "mean_from_the_stack_with_no_layer": 0.158}, "r2SCAN": {"vacuum_step_hafnia_less_silica_eV": -2.999, "slab_gap_eV": 3.56, "highest_filled_state_shares": {"O": 0.94, "Si": 0.01, "Hf": 0.02, "B": 0.0, "Zr": 0.03}, "lowest_empty_state_shares": {"O": 0.42, "Si": 0.0, "Hf": 0.57, "B": 0.0, "Zr": 0.01}, "threshold_shift_V": 1.429, "largest_force_left_eV_per_angstrom": 0.084, "dopants": {"B": {"effective_coordination_number": 2.96, "oxygen_bond_angstrom": 1.375, "share_of_its_oxygens_on_Si": 0.33, "share_of_its_oxygens_on_Hf": 0.17}, "Zr": {"effective_coordination_number": 4.61, "oxygen_bond_angstrom": 2.038, "share_of_its_oxygens_on_Si": 0.36, "share_of_its_oxygens_on_Hf": 0.32}}, "Si_O_Si_bridges": 43, "oxygens_on_one_Si": 10, "O_O_bonds": 0}, "structure_from_the_learned_potentials": {"cell_angstrom": [10.5, 10.5, 29.0], "elements": "O Si Si O O Si Si O O Si O O O O O O Si Si O O O O O Si O O O O O Si O O Si Si Si O O O O O Si O Si O O Si O Si O O O O O O Si Si Si O Si O Si O O O O O Si Si Si O O O O O O O Hf O O Hf Hf O Hf O Hf O O Hf O O O Hf O O Hf O Hf O O Hf O O O O Hf O O O Hf Hf O O O Hf O Hf O Hf O O O Hf O Hf O Hf O O O Hf O O Hf O O Hf O Hf O O O Hf O O B O O O O O Zr O Zr Zr O O Zr O O Zr O B Zr O O O O", "tags": "01110110100100100000110011110000010110001101001101000110001101001101100012212112121121211212222111121122221221122221211121122112121112212211212211111111111111111111111", "positions_angstrom": [[3.617, 1.126, 7.305], [0.159, 0.518, 11.678], [6.747, 1.65, 10.869], [7.716, 0.897, 9.845], [2.63, 7.328, 5.478], [7.294, 6.264, 11.257], [2.876, 1.546, 11.506], [6.095, 4.151, 5.715], [4.854, 9.727, 15.935], [1.507, 3.139, 6.101], [9.418, 0.23, 5.932], [2.162, 2.973, 14.648], [2.141, 4.634, 5.862], [0.182, 6.115, 5.924], [5.818, 0.454, 11.403], [10.441, 2.784, 5.768], [6.279, 2.517, 5.905], [1.749, 6.162, 6.254], [7.219, 9.412, 6.783], [8.988, 1.961, 7.855], [3.331, 0.001, 11.648], [9.555, 0.807, 12.803], [2.459, 2.173, 5.204], [8.832, 9.543, 6.884], [6.891, 6.291, 12.803], [4.803, 8.435, 11.022], [8.118, 7.573, 10.643], [4.581, 7.204, 14.663], [9.32, 8.074, 6.488], [2.61, 7.685, 8.574], [4.846, 8.746, 6.245], [6.202, 2.205, 7.504], [6.778, 5.261, 6.706], [5.232, 8.698, 14.747], [9.443, 6.507, 6.86], [10.269, 1.036, 10.171], [7.487, 2.46, 12.03], [1.699, 2.822, 7.696], [9.465, 6.393, 8.491], [7.808, 2.2, 5.453], [1.262, 8.042, 11.291], [5.905, 6.144, 10.434], [3.26, 8.761, 6.021], [2.053, 8.345, 9.905], [5.09, 1.649, 5.189], [9.194, 1.832, 6.23], [2.902, 1.84, 9.896], [4.769, 9.823, 11.834], [9.324, 9.931, 8.383], [8.509, 5.251, 10.769], [3.969, 6.852, 8.887], [2.619, 8.9, 7.499], [6.53, 4.688, 8.205], [0.525, 9.437, 11.683], [3.722, 3.088, 14.093], [3.077, 2.262, 8.332], [6.088, 8.315, 7.151], [6.265, 6.781, 6.661], [9.313, 6.554, 10.099], [3.711, 2.527, 12.529], [3.602, 1.123, 5.674], [4.348, 4.632, 14.131], [8.343, 5.433, 6.361], [1.749, 6.509, 7.862], [4.969, 9.472, 13.378], [6.809, 8.228, 14.849], [5.746, 3.326, 8.582], [9.109, 0.876, 9.078], [5.164, 7.432, 9.821], [5.972, 8.356, 8.784], [3.092, 10.142, 5.171], [4.138, 3.494, 8.432], [8.925, 0.845, 18.301], [0.212, 7.87, 21.805], [0.261, 9.621, 23.76], [1.4, 9.648, 20.121], [1.626, 9.619, 22.285], [7.352, 5.813, 16.259], [6.581, 9.686, 20.125], [6.875, 2.613, 22.304], [10.466, 7.823, 19.657], [5.464, 0.868, 21.815], [7.802, 2.598, 18.439], [6.524, 2.547, 20.142], [9.467, 4.364, 23.396], [3.706, 0.938, 18.113], [8.319, 9.617, 23.825], [10.377, 4.392, 19.676], [1.295, 5.014, 13.889], [7.987, 4.362, 22.017], [9.158, 7.933, 17.976], [6.875, 6.114, 22.303], [3.062, 9.618, 23.82], [8.321, 6.117, 23.825], [1.626, 2.618, 22.283], [1.317, 2.577, 20.181], [5.332, 7.844, 19.765], [4.007, 2.584, 20.036], [6.548, 6.1, 20.166], [6.878, 9.615, 22.299], [7.049, 0.856, 14.341], [6.577, 7.846, 18.232], [5.505, 2.613, 23.776], [5.46, 4.362, 21.817], [1.625, 6.12, 22.285], [2.741, 7.87, 22.001], [7.549, 9.828, 16.44], [7.99, 7.865, 22.012], [9.465, 7.866, 23.395], [5.13, 4.368, 19.691], [4.076, 6.34, 19.364], [5.461, 7.858, 21.817], [8.32, 2.612, 23.829], [9.467, 0.866, 23.394], [5.506, 6.111, 23.776], [2.439, 9.798, 18.433], [0.21, 4.368, 21.804], [5.15, 0.881, 19.687], [6.513, 4.355, 18.32], [7.556, 4.112, 14.284], [0.262, 2.619, 23.761], [2.554, 2.573, 18.585], [4.066, 9.427, 19.55], [4.208, 4.367, 23.398], [5.505, 9.615, 23.766], [2.48, 5.795, 18.134], [9.255, 6.141, 19.774], [2.744, 0.867, 21.999], [9.29, 2.678, 19.935], [4.209, 7.866, 23.398], [3.739, 4.174, 18.143], [6.375, 0.955, 18.095], [10.349, 0.888, 19.732], [2.74, 4.371, 22.001], [0.261, 6.117, 23.762], [7.878, 9.597, 18.441], [0.215, 0.873, 21.804], [4.21, 0.866, 23.396], [1.2, 0.885, 18.174], [2.588, 6.143, 16.302], [7.992, 0.865, 22.009], [7.711, 6.093, 18.323], [3.063, 2.618, 23.812], [3.063, 6.12, 23.817], [7.848, 8.896, 15.468], [1.377, 8.034, 18.018], [5.958, 2.808, 10.073], [10.155, 5.852, 16.12], [4.624, 2.212, 15.132], [2.218, 7.407, 12.41], [0.087, 7.705, 16.16], [8.99, 4.326, 18.014], [6.194, 5.64, 14.488], [8.384, 2.106, 13.693], [9.121, 8.592, 15.182], [1.52, 8.101, 14.941], [8.854, 4.342, 15.852], [7.784, 2.549, 16.393], [9.365, 9.532, 19.95], [5.981, 0.982, 15.939], [10.236, 3.308, 14.625], [1.06, 3.77, 14.358], [2.563, 6.552, 14.22], [1.366, 1.542, 12.05], [0.186, 6.894, 10.838], [1.306, 6.119, 20.031], [1.204, 4.173, 18.163]]}, "structure_after_r2SCAN": {"cell_angstrom": [10.5, 10.5, 29.0], "elements": "O Si Si O O Si Si O O Si O O O O O O Si Si O O O O O Si O O O O O Si O O Si Si Si O O O O O Si O Si O O Si O Si O O O O O O Si Si Si O Si O Si O O O O O Si Si Si O O O O O O O Hf O O Hf Hf O Hf O Hf O O Hf O O O Hf O O Hf O Hf O O Hf O O O O Hf O O O Hf Hf O O O Hf O Hf O Hf O O O Hf O Hf O Hf O O O Hf O O Hf O O Hf O Hf O O O Hf O O B O O O O O Zr O Zr Zr O O Zr O O Zr O B Zr O O O O", "tags": "01110110100100100000110011110000010110001101001101000110001101001101100012212112121121211212222111121122221221122221211121122112121112212211212211111111111111111111111", "positions_angstrom": [[3.617, 1.126, 7.305], [0.115, 0.45, 11.685], [6.709, 1.591, 10.818], [7.613, 0.827, 9.751], [2.63, 7.328, 5.478], [7.285, 6.195, 11.242], [2.827, 1.49, 11.477], [6.095, 4.151, 5.715], [4.725, 9.577, 15.898], [1.507, 3.139, 6.101], [9.418, 0.23, 5.932], [2.064, 2.872, 14.654], [2.141, 4.634, 5.862], [0.182, 6.115, 5.924], [5.781, 0.431, 11.426], [10.441, 2.784, 5.768], [6.279, 2.517, 5.905], [1.749, 6.162, 6.254], [7.219, 9.412, 6.783], [8.988, 1.961, 7.855], [3.294, -0.049, 11.636], [9.557, 0.686, 12.87], [2.459, 2.173, 5.204], [8.832, 9.543, 6.884], [6.87, 6.138, 12.792], [4.795, 8.401, 11.017], [8.113, 7.519, 10.674], [4.416, 7.077, 14.607], [9.32, 8.074, 6.488], [2.61, 7.685, 8.574], [4.846, 8.746, 6.245], [6.202, 2.205, 7.504], [6.778, 5.261, 6.706], [5.081, 8.559, 14.706], [9.443, 6.507, 6.86], [10.141, 1.014, 10.232], [7.531, 2.357, 11.962], [1.699, 2.822, 7.696], [9.465, 6.393, 8.491], [7.808, 2.2, 5.453], [1.236, 7.986, 11.285], [5.893, 6.122, 10.425], [3.26, 8.761, 6.021], [2.046, 8.309, 9.922], [5.09, 1.649, 5.189], [9.194, 1.832, 6.23], [2.886, 1.806, 9.884], [4.735, 9.783, 11.821], [9.324, 9.931, 8.383], [8.494, 5.19, 10.734], [3.969, 6.852, 8.887], [2.619, 8.9, 7.499], [6.53, 4.688, 8.205], [0.5, 9.378, 11.679], [3.622, 2.975, 14.082], [3.077, 2.262, 8.332], [6.088, 8.315, 7.151], [6.265, 6.781, 6.661], [9.3, 6.506, 10.092], [3.638, 2.473, 12.515], [3.602, 1.123, 5.674], [4.259, 4.508, 14.146], [8.343, 5.433, 6.361], [1.749, 6.509, 7.862], [4.922, 9.397, 13.362], [6.64, 8.012, 14.835], [5.746, 3.326, 8.582], [9.051, 0.862, 9.065], [5.17, 7.418, 9.806], [5.972, 8.356, 8.784], [3.092, 10.142, 5.171], [4.138, 3.494, 8.432], [8.572, 0.615, 18.343], [-0.183, 7.622, 21.816], [-0.135, 9.373, 23.77], [1.041, 9.404, 20.141], [1.231, 9.371, 22.296], [7.17, 5.623, 16.284], [6.22, 9.446, 20.128], [6.48, 2.364, 22.314], [10.122, 7.575, 19.656], [5.069, 0.619, 21.826], [7.473, 2.377, 18.466], [6.162, 2.311, 20.151], [9.072, 4.116, 23.406], [3.35, 0.676, 18.148], [7.924, 9.369, 23.836], [10.051, 4.158, 19.678], [1.144, 4.893, 13.886], [7.591, 4.114, 22.027], [8.85, 7.696, 17.974], [6.48, 5.866, 22.314], [2.667, 9.369, 23.83], [7.926, 5.869, 23.836], [1.231, 2.37, 22.293], [0.958, 2.341, 20.195], [4.986, 7.592, 19.766], [3.658, 2.331, 20.045], [6.188, 5.857, 20.185], [6.483, 9.366, 22.31], [7.008, 0.703, 14.307], [6.25, 7.608, 18.241], [5.11, 2.365, 23.786], [5.064, 4.114, 21.828], [1.23, 5.871, 22.296], [2.346, 7.622, 22.012], [7.382, 9.611, 16.427], [7.595, 7.616, 22.022], [9.07, 7.618, 23.406], [4.788, 4.119, 19.684], [3.734, 6.086, 19.357], [5.066, 7.61, 21.827], [7.925, 2.364, 23.839], [9.072, 0.618, 23.405], [5.111, 5.863, 23.786], [2.088, 9.553, 18.458], [-0.185, 4.12, 21.814], [4.814, 0.627, 19.661], [6.182, 4.13, 18.321], [7.449, 3.968, 14.307], [-0.133, 2.371, 23.771], [2.216, 2.323, 18.603], [3.71, 9.158, 19.557], [3.813, 4.119, 23.408], [5.11, 9.367, 23.777], [2.169, 5.54, 18.102], [8.906, 5.912, 19.803], [2.348, 0.619, 22.01], [8.944, 2.452, 19.962], [3.813, 7.618, 23.408], [3.411, 3.909, 18.147], [6.047, 0.741, 18.076], [9.993, 0.649, 19.74], [2.344, 4.123, 22.012], [-0.134, 5.869, 23.772], [7.556, 9.344, 18.432], [-0.181, 0.624, 21.814], [3.815, 0.618, 23.406], [0.844, 0.635, 18.197], [2.441, 5.968, 16.313], [7.597, 0.617, 22.019], [7.39, 5.866, 18.332], [2.668, 2.37, 23.822], [2.668, 5.872, 23.827], [7.679, 8.687, 15.447], [1.066, 7.784, 18.032], [5.937, 2.795, 10.08], [10.0, 5.621, 16.221], [4.518, 2.054, 15.082], [2.166, 7.344, 12.434], [-0.126, 7.495, 16.151], [8.682, 4.106, 18.059], [6.087, 5.53, 14.451], [8.329, 1.975, 13.651], [8.942, 8.37, 15.146], [1.328, 7.912, 14.976], [8.681, 4.134, 15.9], [7.54, 2.353, 16.433], [9.008, 9.28, 19.958], [5.879, 0.825, 15.858], [10.129, 3.173, 14.678], [0.942, 3.648, 14.378], [2.421, 6.424, 14.204], [1.322, 1.477, 12.029], [0.168, 6.835, 10.845], [0.953, 5.872, 20.04], [0.878, 3.921, 18.162]]}, "run_times": ["melt and quench of 2 cells with the learned potential PET-MAD, 64 runs (167 atoms): 2,121 to 6,222 s each on 4 vCPUs (AMD EPYC, Intel Xeon).", "r²SCAN relaxation, 128 runs (167 atoms): 126 to 1,137 s each on 16 vCPUs (AMD EPYC, Intel Xeon).", "HSE06 single point, 4 runs (167 atoms): 639 to 1,405 s each on 16 vCPUs (AMD EPYC, Intel Xeon)."]}